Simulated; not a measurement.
{"formula": "Cu2InGeTe4", "space_group": "I-42m", "property": "electric field gradients and quadrupole couplings", "method": {"name": "r²SCAN+rVV10", "program": "dft", "known_error": "In our tests on 74 crystals, 83 quadrupole couplings of various elements lay typically 10% from the measured ones, and within 25% four times in five, though small ones can be far off."}, "notes": ["The gradients are for atoms at rest. Vzz is the tensor's principal value of largest size. A coupling is the size of eQVzz/h, for the isotope's tabulated quadrupole moment Q (Stone, IAEA, INDC(NDS)-0833, 2021).", "Spin–orbit coupling is left out, which can move the gradients at and beside In and Te. In our tests it moved some heavy elements' by next to nothing, and Bi's in Bi₂Se₃ by over half."], "caution": "Some of these results are doubtful; see the notes after them.", "structure": {"cell": {"a": 6.18, "c": 12.287}, "sites": [["Cu", "4d", 0, 0.5, 0.25], ["In", "2a", 0, 0, 0], ["Ge", "2b", 0, 0, 0.5], ["Te", "8i", 0.2463, 0.2463, 0.3592]], "relaxed_in": "r²SCAN+rVV10", "starting_structure": "a calculated one from the Alexandria database"}, "values": {"sites": {"Cu": {"Vzz_1e21_V_per_m2": -0.49, "asymmetry": 0.0, "Vzz_axis": "along c", "isotope": "63Cu", "quadrupole_coupling_size_MHz": 2.6, "highest_NQR_line_MHz": 1.3}, "In": {"Vzz_1e21_V_per_m2": -1.9, "asymmetry": 0.0, "isotope": "115In", "quadrupole_coupling_size_MHz": 35.5, "highest_NQR_line_MHz": 5.92}, "Ge": {"Vzz_1e21_V_per_m2": -0.39, "asymmetry": 0.0, "isotope": "73Ge", "quadrupole_coupling_size_MHz": 1.84, "highest_NQR_line_MHz": 0.306}, "Te": {"Vzz_1e21_V_per_m2": -26.5, "asymmetry": 0.72}}}, "ground_state": {"method": "r²SCAN+rVV10", "program": "dft", "energy_above_hull_meV_per_atom": 75, "magnetic_order": "none"}, "notes_on_the_results": {"notes": ["At Cu, a coarser mesh of k-points changes the gradient by 8%.", "By Löwdin's projections, Cu's d orbitals hold 9.82 electrons, and dxy + dx²−y² − (dxz + dyz)/2 − dz² is −0.03, with z along the axis of Vzz. These counts move charge from anions to cations, so they compare only between sites with like neighbours, and to about 0.03 electron. A positive imbalance makes Vzz more positive, but uneven p orbitals, which aren't counted, often outweigh it.", "At In, Ge and Te, a coarser mesh of k-points may change the gradient by up to a quarter, or by 0.04 × 10²¹ V/m² where it is small."]}, "run_times": {"this_property": ["r²SCAN+rVV10 single point with electric field gradients, 2 runs (8 atoms): 22 s (864 k-points) and 33 s (2,025 k-points) on 16 vCPUs (AMD EPYC).", "r²SCAN+rVV10 single point (8 atoms, 392 k-points): 63 s on 4 vCPUs (AMD EPYC).", "Together these used 19 vCPU-minutes."]}}